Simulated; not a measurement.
{"formula": "ThP", "space_group": "Fm-3m", "property": "orbital make-up of the electronic states", "method": {"name": "r²SCAN, with Löwdin's projections of the states", "program": "our DFT code", "known_error": "In our tests on 61 crystals, our DFT code and VASP agreed within 0.05 eV on a centre and 1 point on a share nine times in ten, but another choice of orbitals often changes a share by 10 to 60% of itself, and typically moves a centre by 0.1 eV, or by 0.3 for an early metal's d and 0.7 for a metal's p."}, "notes": ["Our DFT code projects the states on free atoms' orbitals, made orthogonal by Löwdin's method, and our own script averages over energy, so counts and shares are approximate.", "A shell's centre is the mean energy of the middle 80% of its filled states, over all its element's atoms, and its marks are the means around their 10% and 90% points. Its count includes its share of the bonds, so a formally empty shell has one too.", "Energies are from the Fermi level, and states are counted down to −12 eV, or −17 for Th 6d and P 3p. A shell may have gaps between its marks, so its centre is a mean and needn't be a level. Weight in a distant band can pull a mark far out, and the centre too.", "Densities of states are of both spins, and are converged to about 5%, except beside narrow peaks and in dips. Those at the Fermi level are averaged over about 0.1 eV, so beside a steep edge they take in its tail.", "The rest of the states lies in shells that aren't named, such as most elements' outer s, or in no orbital, as between the atoms. Most metals' empty p shells aren't projected on, so their neighbours' counts and shares take in part of that weight.", "The d shell of Th is wide enough to take in part of the neighbours' states, so its weight in the filled states and at the Fermi level can be too high.", "The f shell of Th is empty in the free atom, so its count is mixed in from other states, and its weight in the filled states and at the Fermi level depends much on the projection.", "These states are calculated without spin–orbit coupling, which would split Th 5f and Th 6d."], "structure": {"cell": {"a": 5.869}, "sites": [["Th", "4a", 0, 0, 0], ["P", "4b", 0.5, 0.5, 0.5]], "relaxed_in": "r²SCAN", "starting_structure": "a measured one from the Crystallography Open Database"}, "values": {"filled_shells": {"Th 6d": {"electrons_per_atom": 2.7, "centre_eV": null, "lower_mark_eV": null, "upper_mark_eV": -0.5}, "Th 5f": {"electrons_per_atom": 0.5, "centre_eV": -2.0, "lower_mark_eV": -5.5, "upper_mark_eV": -0.2}, "P 3p": {"electrons_per_atom": 3.6, "centre_eV": -3.19, "lower_mark_eV": -4.5, "upper_mark_eV": -2.3}}, "states_at_the_fermi_level_per_eV_per_atom": 0.6, "mean_states_per_eV_per_atom_in_ranges_from_the_fermi_level": {"−1.5 to 0 eV": 0.32, "−0.3 to 0 eV": 0.54, "0 to 0.3 eV": 0.58, "0 to 1.5 eV": 0.83}, "shares_at_the_fermi_level_percent": {"Th 6d": 56, "Th 5f": 31, "P 3p": 8, "the rest": 6}, "states_at_the_fermi_level_per_eV_per_atom_of_its_element": {"Th 6d": 0.67, "Th 5f": 0.38, "P 3p": 0.091}}, "ground_state": {"method": "r²SCAN", "program": "our DFT code", "energy_above_hull_meV_per_atom": 0, "magnetic_order": "none"}, "notes_on_the_results": {"notes": ["Part of Th 6d lies far down, among the s bands, which pull its lower mark down to −8.8 eV, and can pull its centre too, which comes out at −3.23 eV, so neither is given as a value.", "Within 1.5 eV of the Fermi level the density of states, per eV and atom and averaged over about 0.1 eV, is highest (1.95) at the upper end of that range. Within 1.5 eV of the Fermi level it is lowest (0.11) at the lower end of that range."]}, "run_times": {"this_property": ["Our DFT code, r²SCAN single point with density of states (2 atoms, 11×11×11 k-mesh, 19×19×19 k-mesh for the density of states): 3 s on 4 vCPUs (AMD EPYC)."]}}